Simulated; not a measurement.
{"formula": "Cs2TiGe3O9", "space_group": "P6_3/m", "property": "Bader charges", "method": {"name": "r²SCAN, with Bader's analysis of the density", "program": "our DFT code", "known_error": "In our tests on over 100 crystals, our DFT code's and VASP's mean charges of an element differed by 0.01 e in the median, and by about 0.3 e at most, in perchlorates, where our DFT code's match a calculation with all the electrons."}, "notes": ["Sites are numbered by element in the order of the structure's list, and are given only where an element's atoms differ by 0.05 e or more.", "A Bader charge is not an oxidation state: in a salt it's usually smaller, and in an alloy it also counts how the atoms share the space.", "Our own script averages the atoms' charges, and gives any maximum of the density on a bond between two like atoms of a non-metal or metalloid to those atoms.", "The remaining notes are on the crystal's structure and ground state.", "In a wide-gap oxide of Ti, V, Nb, Ta, Mo or W, the gap in r²SCAN is typically 0 to 15% below the measured edge of absorption, by our tests."], "structure": {"cell": {"a": 7.219, "c": 10.425}, "sites": [["Cs", "4f", "1/3", "2/3", 0.0573], ["Ti", "2b", 0, 0, 0], ["Ge", "6h", 0.3694, 0.1398, 0.25], ["O", "6h", 0.4948, 0.4226, 0.25], ["O", "12i", 0.0339, 0.7962, 0.6077]], "relaxed_in": "r²SCAN", "starting_structure": "a measured one from the Crystallography Open Database"}, "values": {"mean_charges_e": {"Cs": 0.89, "Ti": 2.45, "Ge": 2.48, "O": -1.29}, "charges_of_unlike_sites_e": {"O1": -1.34, "O2": -1.27}, "mean_basin_volumes_Å3": {"Cs": 32.7, "Ti": 6.8, "Ge": 7.9, "O": 15.5}}, "ground_state": {"method": "r²SCAN", "program": "our DFT code", "energy_above_hull_meV_per_atom": 0, "magnetic_order": "none"}, "run_times": {"this_property": ["Our DFT code, r²SCAN single point with Bader charges (30 atoms, 100 k-points): 11 s on 16 vCPUs (AMD EPYC)."]}}